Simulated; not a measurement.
{"formula": "HoOF", "space_group": "R-3m", "property": "electronic permittivity and Born charges", "method": {"name": "HSE06 perturbation theory, with the ions held, on the structure from r²SCAN", "program": "our DFT code", "known_error": "In our tests of HSE06 on 19 crystals without moments, the electronic permittivity was typically 2% from the measured one, and at worst 35% too low, but no tested crystal had 4f in the core."}, "notes": ["The indices and the reflectance, at normal incidence, hold well below the gap and above the vibrations, and the polarisability is by Clausius and Mossotti's relation. A single permittivity is a mean over directions, and the single index and the reflectance follow from the mean electronic permittivity. The principal indices are listed lowest first, and the birefringence is their spread.", "Tensors have x along a and y in the plane of a and b, and a Born tensor is that of the atom at its site's listed position, with a row for each direction of the field.", "The structure's stability wasn't tested in HSE06.", "The remaining notes are on the crystal's structure and ground state.", "Ho is calculated as trivalent, with its 4f electrons held in the core, so their moment and levels are left out. Its PAW file is pslibrary's, regenerated with an added f projector that was set by agreement with VASP.", "The gap in r²SCAN is usually too narrow, but the 4f levels that are left out, above all Pr's and Tb's, can really lie inside a wide gap, and make the real one narrower still."], "caution": "The crystal's structure or ground state is in some doubt; see the notes after the results.", "structure": {"cell": {"a": 3.765, "c": 18.729}, "sites": [["Ho", "6c", 0, 0, 0.2416], ["O", "6c", 0, 0, 0.1212], ["F", "6c", 0, 0, 0.3695]], "relaxed_in": "r²SCAN", "starting_structure": "a calculated one from the Materials Project"}, "values": {"electronic_permittivity": 3.11, "refractive_index": 1.76, "principal_refractive_indices": [1.729, 1.782, 1.782], "birefringence": 0.053, "reflectance_below_the_gap": 0.077, "electronic_polarisability_Å3_per_formula_unit": 3.78, "electronic_permittivity_tensor": [[3.18, 0, 0], [0, 3.18, 0], [0, 0, 2.99]], "born_charges_e": [{"site": "Ho", "mean": 3.67, "tensor": [[3.73, 0, 0], [0, 3.73, 0], [0, 0, 3.55]]}, {"site": "O", "mean": -2.23, "tensor": [[-2.39, 0, 0], [0, -2.39, 0], [0, 0, -1.91]]}, {"site": "F", "mean": -1.44, "tensor": [[-1.34, 0, 0], [0, -1.34, 0], [0, 0, -1.65]]}]}, "measured": ["Measured on HoOF (phase not stated): refractive index 1.785 (at 589 nm).", "Measured on HoOF (orthorhombic): refractive index 1.8 (at 589 nm)."], "ground_state": {"method": "r²SCAN", "program": "our DFT code", "energy_above_hull_meV_per_atom": 0, "magnetic_order_without_4f_moments": "none"}, "notes_on_the_results": {"notes": ["The remaining notes are on the crystal's structure and ground state.", "Only estimates put some other structures of this formula higher, so one may still be lower. They rest on stored DFT results in VASP's r²SCAN, shifted by a fit to the scale of our DFT code's r²SCAN. Only the shift depends on structures that a learned potential relaxed."]}, "run_times": {"this_property": ["Our DFT code, HSE06 single point (6 atoms, 32 k-points): 12 s on 16 vCPUs (AMD EPYC).", "Our DFT code, HSE06 DFPT permittivity and Born charges with their ground state (6 atoms, 32 k-points, 32-point k-mesh for the field's response in a reduced basis, 400-point k-mesh for the sum of the electric susceptibility, 48-point k-mesh for the exact exchange in that response): 5.2 min on 16 vCPUs (AMD EPYC).", "Together these used 87 vCPU-minutes."]}}